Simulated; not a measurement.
{"series": "Loss of C2H4 from Ir(C2H4)2Z as a neutral molecule, in the gas", "what_changes": "the ligand Z, which stays", "about": "These values are gathered from the members' own records, and the series may have further members that aren't given here. A pair of members is compared in the methods that have both. The methods disagree on it if two put it in opposite orders, each by more than any stated margin, and it's otherwise too close to tell if one is within that margin. Signs are counted likewise. A percentage is null where the mean size is within the margin. Agreement between methods doesn't show that they're right.", "quantities": [{"quantity": "the reaction's enthalpy at 298 K, in kJ/mol", "methods_and_checks": ["Single points, in Gaussian bases, on PBE0-D3(BJ) structures, with shared vibrational and spin–orbit terms. CCSD(T) is in a triple-zeta basis, with MP2's correction to quadruple zeta. A member may never have been made. The check that follows covers only the members that are marked as within it. On 25 measured binding enthalpies of neutral ligands (mostly CO on transition metals, and amines and ethers on group 13), ωB97M-V is off by a mean of 13 kJ/mol (12%), and misses the marks that were set beforehand."], "members": [{"member": "IrCp(C2H4)2 (Z = Cp)", "ωB97M-V": 202.2, "PBE0-D3(BJ)": 211.3, "r²SCAN-D4": 210.0, "ωB97M(2)": 217.7, "CCSD(T)": 205.8}, {"member": "Ir(MeCp)(C2H4)2 (Z = MeCp, methylcyclopentadienyl)", "ωB97M-V": 197.3, "PBE0-D3(BJ)": 206.6, "r²SCAN-D4": 203.8, "ωB97M(2)": 211.3, "CCSD(T)": 199.1}, {"member": "Ir(EtCp)(C2H4)2 (Z = EtCp, ethylcyclopentadienyl)", "ωB97M-V": 198.1, "PBE0-D3(BJ)": 207.2, "r²SCAN-D4": 204.5, "ωB97M(2)": 211.9, "CCSD(T)": 199.6}, {"member": "Ir(C5Me5)(C2H4)2 (Z = C5Me5, pentamethylcyclopentadienyl)", "ωB97M-V": 200.2, "PBE0-D3(BJ)": 205.2, "r²SCAN-D4": 198.1, "ωB97M(2)": 210.3, "CCSD(T)": 198.7}, {"member": "Ir(allyl)(C2H4)2 (Z = allyl, allyl)", "ωB97M-V": 154.8, "PBE0-D3(BJ)": 160.9, "r²SCAN-D4": 160.4, "ωB97M(2)": 167.3, "CCSD(T)": 152.5}, {"member": "Ir(hfac)(C2H4)2 (Z = hfac, hexafluoroacetylacetonato)", "ωB97M-V": 228.6, "PBE0-D3(BJ)": 237.4, "r²SCAN-D4": 239.5, "ωB97M(2)": 247.3, "CCSD(T)": 239.4}, {"member": "Ir(thd)(C2H4)2 (Z = thd, 2,2,6,6-tetramethyl-3,5-heptanedionato)", "ωB97M-V": 227.4, "PBE0-D3(BJ)": 238.8, "r²SCAN-D4": 242.5, "ωB97M(2)": 247.3}, {"member": "Ir(Me-amd)(C2H4)2 (Z = Me-amd, N,N'-dimethylacetamidinato)", "ωB97M-V": 199.9, "PBE0-D3(BJ)": 213.4, "r²SCAN-D4": 217.9, "ωB97M(2)": 219.9, "CCSD(T)": 211.6}, {"member": "Ir(iPr-amd)(C2H4)2 (Z = iPr-amd, N,N'-diisopropylacetamidinato)", "ωB97M-V": 192.3, "PBE0-D3(BJ)": 204.8, "r²SCAN-D4": 208.6, "ωB97M(2)": 213.1, "CCSD(T)": 205.7}], "agreement": {"margin": 4.0, "all methods": {"on_each_member's_sign": {"agree": 9, "disagree": 0}, "on_each_pair's_order": {"agree": 23, "disagree": 3, "too_close_to_tell": 10}}, "PBE0-D3(BJ) against ωB97M-V": {"on_each_member's_sign": {"agree": 9, "disagree": 0}, "on_each_pair's_order": {"agree": 24, "disagree": 0, "too_close_to_tell": 12}, "mean_difference": 9.42, "mean_absolute_difference_as_percent_of_the_mean_size": 4.7, "mean_absolute_difference_in_changes_between_members_as_percent_of_their_mean_size": 14.2}, "r²SCAN-D4 against ωB97M-V": {"on_each_member's_sign": {"agree": 9, "disagree": 0}, "on_each_pair's_order": {"agree": 23, "disagree": 3, "too_close_to_tell": 10}, "mean_difference": 9.39, "mean_absolute_difference_as_percent_of_the_mean_size": 4.9, "mean_absolute_difference_in_changes_between_members_as_percent_of_their_mean_size": 32.6}, "ωB97M(2) against ωB97M-V": {"on_each_member's_sign": {"agree": 9, "disagree": 0}, "on_each_pair's_order": {"agree": 24, "disagree": 0, "too_close_to_tell": 12}, "mean_difference": 16.1, "mean_absolute_difference_as_percent_of_the_mean_size": 8.1, "mean_absolute_difference_in_changes_between_members_as_percent_of_their_mean_size": 19.9}, "CCSD(T) against ωB97M-V": {"on_each_member's_sign": {"agree": 8, "disagree": 0}, "on_each_pair's_order": {"agree": 16, "disagree": 3, "too_close_to_tell": 9}, "mean_difference": 4.87, "mean_absolute_difference_as_percent_of_the_mean_size": 3.0, "mean_absolute_difference_in_changes_between_members_as_percent_of_their_mean_size": 35.7}}}]}